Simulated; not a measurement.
{"formula": "RbLiNpCl6", "space_group": "P-31c", "property": "band gap", "method": {"name": "HSE06, without phonons or spin–orbit coupling", "program": "dft", "known_error": "We have no test on such magnets, and in our tests on four magnetic dioxides of actinides HSE06 missed the measured gap by 0.3 eV on average."}, "notes": ["Spin–orbit coupling, which is left out, splits a partly filled f shell, and may change this gap markedly.", "The remaining notes are on the crystal's structure and ground state.", "A partly filled 5f shell has several states in r²SCAN, and a calculation can end in one that is up to 0.1 eV per atom above the lowest, with another gap and another ranking of the magnetic orders.", "The ground state's moments on neptunium are the spins alone, without the orbital moments that spin–orbit coupling brings. The real moments on neptunium, and their order, may be quite different, or they may vanish.", "r²SCAN puts the filled 5f levels of neptunium too high and the empty ones too low, so the real gap may be much wider than r²SCAN's, as it was by 1.5 to 2 eV in our tests of three dioxides.", "r²SCAN+rVV10 can choose the wrong magnetic order, or give one to a crystal that really has none."], "caution": "The crystal's structure or ground state is in some doubt; see the notes after the results.", "values": {"band_gap_eV": 3.73, "gap_type": "direct", "valence_top_at": "Γ", "conduction_bottom_at": "Γ", "least_direct_gap_eV": 3.73, "band_gap_with_spin_orbit_eV": null}, "structure": {"cell": {"a": 6.672, "c": 14.42}, "sites": [["Rb", "2b", 0, 0, 0], ["Li", "2c", "1/3", "2/3", 0.25], ["Np", "2d", "2/3", "1/3", 0.25], ["Cl", "12i", -0.005, 0.3638, 0.6472]], "relaxed_in": "r²SCAN+rVV10", "starting_structure": "a calculated one from the Alexandria database"}, "ground_state": {"method": "r²SCAN+rVV10", "program": "dft", "energy_above_hull_meV_per_atom": 18, "band_gap_eV": 1.87, "band_gap_with_spin_orbit_eV": 1.62, "magnetic_order": "ferromagnetic", "kind_of_order_is_decided_in_this_method": false}, "notes_on_the_results": {"notes": ["Both edges belong to the majority spin.", "The conduction bands are as low at M, to within 0.01 eV.", "HSE06 with spin–orbit coupling isn't set up here for magnets. The change that the coupling makes in r²SCAN+rVV10 would leave a gap of 3.48 eV, but what it does to this partly filled shell there needn't hold in HSE06.", "The remaining notes are on the crystal's structure and ground state.", "The magnetic order is undecided, since the lowest states are too close to rank with confidence."]}, "run_times": {"this_property": ["HSE06 single point with band energies, with its SCF unconverged (18 atoms, 18 k-points, bands at 2 k-points, spin-polarised): 40 s on 16 vCPUs (AMD EPYC).", "HSE06 single point with band energies (18 atoms, 18 k-points, bands at 2 k-points, spin-polarised): 3.2 min on 16 vCPUs (Intel Xeon).", "HSE06 single point with band energies (18 atoms, 18 k-points, bands at 2 k-points, spin-polarised): 2.2 min on 32 vCPUs (Intel Xeon).", "PBEsol+U single point, 7 runs (18 atoms, 9 k-points, spin-polarised): 20 s to 5.7 min each on 4 vCPUs (Intel Xeon), summing to 20 min.", "PBEsol+U search for the lowest filling of the orbitals (18 atoms, 9 k-points, spin-polarised, light settings): 9.8 min on 4 vCPUs (Intel Xeon).", "Together these used 4.2 vCPU-hours."]}}